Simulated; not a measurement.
{"formula": "PdAg2Zn3", "space_group": "Cmmm", "property": "relaxed structure and formation energy", "method": {"name": "r²SCAN", "program": "dft", "known_error": "On alloys and other crystals with few anions or none in our tests, it missed measured formation enthalpies by 0.05 eV per atom and volumes by 1.5% on average. Its competing phases and elements may have used any of our builds. Put on one zero, their energies agreed within 0.13 meV per atom in nine of ten, but about one magnetic run in fifty ended in another state."}, "notes": ["The hull is built from a list of measured and predicted phases of these elements, in the same method. Most of those were relaxed by a learned potential and then loosely by DFT, which in a few left the potential's cell as it was.", "In our tests the cohesive energies of 22 transition metals missed by 0.4 eV per atom on average, and a compound carries its elements' errors in proportion.", "The states at the Fermi level are averaged over about 0.1 eV.", "A label such as Ag1 counts that element's sites, in the structure's order.", "The formation energy is relative to fcc Pd (ferromagnetic in r²SCAN, unlike the real metal; the moments lower that metal by about 10 meV per Pd atom), fcc Ag and hcp Zn.", "Our list of phases has no other structure of this formula, so none was compared."], "values": {"formation_energy_eV_per_atom": -0.215, "energy_above_hull_meV_per_atom": 36, "cohesive_energy_eV_per_atom": 2.59, "band_gap_eV": 0.0, "states_at_fermi_level_per_eV_per_atom": 0.27, "unenhanced_sommerfeld_coefficient_mJ_per_K2_per_mol_of_atoms": 0.63, "density_g_per_cm3": 9.58, "volume_Å3_per_atom": 14.98, "magnetic_order": "none", "dimensions_of_bonding": 3, "is_polar": false, "nearest_neighbours_Å": {"Pd–Zn": 2.62, "Ag–Zn": 2.67}, "neighbours": {"Pd": "8 Zn (2 at 2.62, 2 at 2.63 and 4 at 2.64 Å) and 4 Ag (2 at 3.05 and 2 at 3.13 Å)", "Ag1": "8 Zn (4 at 2.67 and 4 at 2.71 Å), 4 Pd at 3.05 Å and 2 Ag at 3.13 Å", "Ag2": "8 Zn (4 at 2.71 and 4 at 2.81 Å) and 6 Ag (4 at 3.08 and 2 at 3.13 Å)", "Ag3": "8 Zn (2 at 2.69, 2 at 2.70 and 4 at 2.74 Å), 4 Ag (2 at 3.08 and 2 at 3.13 Å) and 2 Pd at 3.13 Å", "Zn1": "2 Pd at 2.62 Å, 6 Ag (2 at 2.67, 2 at 2.69 and 2 at 2.71 Å) and 6 Zn (1 at 3.07, 4 at 3.15 and 1 at 3.19 Å)", "Zn2": "3 Pd (1 at 2.63 and 2 at 2.64 Å), 5 Ag at 2.70 to 2.81 Å and 5 Zn (1 at 2.95, 2 at 2.99 and 2 at 3.15 Å)"}, "shortest_distances_of_other_pairs_Å": {"Pd–Pd": 3.19}, "lowest_mixture_of_other_formulas": [{"formula": "PdZn3", "space_group": "I4/mmm", "share_of_atoms": 0.667, "formation_energy_eV_per_atom": -0.376, "structure_is_from": "the Materials Project"}, {"formula": "Ag", "share_of_atoms": 0.333}], "energy_above_that_mixture_meV_per_atom": 36}, "structure": {"cell": {"a": 4.371, "b": 13.15, "c": 6.256}, "sites": [["Pd", "4i", 0, 0.3386, 0], ["Ag", "2a", 0, 0, 0], ["Ag", "2d", 0, 0, 0.5], ["Ag", "4j", 0, 0.3352, 0.5], ["Zn", "4l", 0, 0.5, 0.245], ["Zn", "8n", 0, 0.1727, 0.2354]], "relaxed_in": "r²SCAN", "before_relaxation": {"source": "a calculated one from the Alexandria database", "space_group": "Cmmm", "cell": {"a": 4.242, "b": 13.072, "c": 6.761}, "sites": [["Pd", "4i", 0, 0.3385, 0], ["Ag", "2a", 0, 0, 0], ["Ag", "2d", 0, 0, 0.5], ["Ag", "4j", 0, 0.3351, 0.5], ["Zn", "4l", 0, 0.5, 0.2438], ["Zn", "8n", 0, 0.1726, 0.2344]]}}, "notes_on_the_results": {"notes": ["DFT reaches this structure both by itself and after a learned potential has taken the relaxation's first steps. No distortion of lower symmetry was looked for, except any that an order of spins or orbitals brings, so the crystal may be unstable against one.", "No lower state came from starting with parallel or opposed spins."]}, "run_times": {"relaxation_and_ground_state": ["The learned potential PET-MAD, first guess at the structure, which DFT may not use (12 atoms): 15 s on 4 vCPUs (Intel Xeon).", "r²SCAN single point, 9 runs (12 atoms): from 11 s (200 k-points, light settings) to 39 s (200 k-points, spin-polarised, light settings) on 4 vCPUs (Intel Xeon), summing to 4.0 min.", "r²SCAN single point, 4 runs (24 atoms, spin-polarised, light settings): from 13 s (100 k-points) to 25 s (96 k-points) on 16 vCPUs (Intel Xeon), summing to 69 s.", "r²SCAN relaxation, 4 runs (12 atoms): from 8 s (192 k-points, 2 steps) to 20 s (192 k-points, 12 steps) on 16 vCPUs (Intel Xeon), summing to 59 s.", "r²SCAN relaxation (12 atoms, 80 k-points, 4 steps): 16 s on 4 vCPUs (Intel Xeon).", "r²SCAN single point with band energies (12 atoms, 270 k-points, bands at 204 k-points): 20 s on 16 vCPUs (Intel Xeon).", "Together these used 57 vCPU-minutes."]}}